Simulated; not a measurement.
{"formula": "Ti6NbMo2", "space_group": "P-3m1", "property": "orbital make-up of the electronic states", "method": {"name": "r²SCAN, with Löwdin's projections of the states", "program": "our DFT code", "known_error": "In our tests on 61 crystals, our DFT code and VASP agreed within 0.05 eV on a centre and 1 point on a share nine times in ten, but another choice of orbitals often changes a share by 10 to 60% of itself, and typically moves a centre by 0.1 eV, or by 0.3 for an early metal's d and 0.7 for a metal's p."}, "notes": ["Our DFT code projects the states on free atoms' orbitals, made orthogonal by Löwdin's method, and our own script averages over energy, so counts and shares are approximate.", "A shell's centre is the mean energy of the middle 80% of its filled states, over all its element's atoms, and its marks are the means around their 10% and 90% points. Its count includes its share of the bonds, so a formally empty shell has one too.", "Energies are from the Fermi level, and states are counted down to −17 eV. A shell may have gaps between its marks, so its centre is a mean and needn't be a level. Weight in a distant band can pull a mark far out, and the centre too.", "Densities of states are of both spins, and are converged to about 5%, except beside narrow peaks and in dips. Those at the Fermi level are averaged over about 0.1 eV, so beside a steep edge they take in its tail.", "The rest of the states lies in shells that aren't named, such as most elements' outer s, or in no orbital, as between the atoms. Most metals' empty p shells aren't projected on, so their neighbours' counts and shares take in part of that weight."], "caution": "The crystal's structure or ground state is in some doubt; see the notes after the results.", "structure": {"cell": {"a": 4.737, "c": 7.746}, "sites": [["Ti", "2c", 0, 0, 0.331], ["Ti", "2d", "1/3", "2/3", 0.1295], ["Ti", "2d", "1/3", "2/3", 0.766], ["Nb", "1a", 0, 0, 0], ["Mo", "2d", "1/3", "2/3", 0.4456]], "relaxed_in": "r²SCAN", "starting_structure": "a calculated one from the Alexandria database"}, "values": {"filled_shells": {"Ti 3d": {"electrons_per_atom": 2.9, "centre_eV": -1.34, "lower_mark_eV": -2.9, "upper_mark_eV": -0.3}, "Nb 4d": {"electrons_per_atom": 4.6, "centre_eV": -1.41, "lower_mark_eV": -2.8, "upper_mark_eV": -0.4}, "Mo 4d": {"electrons_per_atom": 5.5, "centre_eV": -1.97, "lower_mark_eV": -3.2, "upper_mark_eV": -0.7}}, "states_at_the_fermi_level_per_eV_per_atom": 1.01, "mean_states_per_eV_per_atom_in_ranges_from_the_fermi_level": {"−1.5 to 0 eV": 1.35, "−0.3 to 0 eV": 1.11, "0 to 0.3 eV": 1.07, "0 to 1.5 eV": 0.92}, "shares_at_the_fermi_level_percent": {"Ti 3d": 64, "Mo 4d": 12, "Nb 4d": 7, "the rest": 16}, "states_at_the_fermi_level_per_eV_per_atom_of_its_element": {"Ti 3d": 0.97, "Nb 4d": 0.66, "Mo 4d": 0.54}}, "ground_state": {"method": "r²SCAN", "program": "our DFT code", "energy_above_hull_meV_per_atom": 69, "magnetic_order": "ferrimagnetic"}, "notes_on_the_results": {"notes": ["Within 1.5 eV of the Fermi level the density of states, per eV and atom and averaged over about 0.1 eV, is highest (1.64) at −1.15 eV. Within 1.5 eV of the Fermi level it is lowest (0.52) at +1.35 eV.", "The remaining notes are on the crystal's structure and ground state.", "DFT often gives a metal weak moments that the real one lacks, so this one's may not be real."]}, "run_times": {"this_property": ["Our DFT code, r²SCAN single point with density of states (9 atoms, 405 k-points, 2,304-point k-mesh for the density of states, spin-polarised): 22 s on 16 vCPUs (AMD EPYC)."]}}